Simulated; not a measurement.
{"formula": "C11H10Cl2N4OZn", "space_group": "Fdd2", "property": "effective masses", "method": {"name": "r²SCAN+rVV10 without spin–orbit coupling or phonons, as the bare bands' conductivity masses, averaged over each edge's carriers at 300 K", "program": "The DFT code and BoltzTraP2 26.3.1"}, "notes": ["A carrier's mass is the harmonic mean over directions.", "The distance to the next band is the least at one k-point, among the states within 0.1 eV of the edge.", "Values are capped at 50 mₑ. A heavier mass is only rough, and the interpolation's noise can make it far too light.", "Coordinates of k are in the reciprocal axes of the conventional cell.", "The remaining notes are on the crystal's structure and ground state.", "The gap in r²SCAN+rVV10 is typically 20 to 30% too narrow, by our tests."], "caution": "Some of these results are doubtful; see the notes after them.", "structure": {"cell": {"a": 9.725, "b": 17.949, "c": 15.838}, "sites": [["Zn", "8a", 0, 0, 0.0029], ["C", "8a", 0, 0, 0.3195], ["C", "16b", 0.0165, 0.3806, 0.0334], ["C", "16b", 0.0312, 0.1881, 0.5616], ["C", "16b", 0.0355, 0.2781, 0.1293], ["C", "16b", 0.0656, 0.1284, 0.8937], ["C", "16b", 0.1254, 0.4142, 0.0753], ["O", "8a", 0, 0, 0.3967], ["N", "16b", 0.1073, 0.4727, 0.7723], ["N", "16b", 0.1097, 0.0611, 0.9192], ["H", "16b", 0.0186, 0.3475, 0.4294], ["H", "16b", 0.0046, 0.2236, 0.1518], ["H", "16b", 0.0311, 0.0919, 0.48], ["H", "16b", 0.0897, 0.4577, 0.7112], ["H", "16b", 0.0866, 0.2182, 0.8058], ["Cl", "16b", 0.1165, 0.172, 0.3247]], "relaxed_in": "r²SCAN+rVV10", "starting_structure": "a measured one from the Crystallography Open Database"}, "values": {"electron_mass_mₑ": 12, "electron_masses_by_direction_mₑ": {"along a": 6.4, "along b": 17, "along c": 28}, "electron_density_of_states_mass_mₑ": 12, "effective_density_of_conduction_states_at_300_K_per_cm3": 1e+21, "conduction_bottom_at": "Γ", "distance_to_the_next_conduction_band_eV": 0.0, "hole_mass_mₑ": 12, "hole_masses_by_direction_mₑ": {"along a": 4.4, "along b": "over 50", "along c": "over 50"}, "hole_density_of_states_mass_mₑ": 16, "effective_density_of_valence_states_at_300_K_per_cm3": 1.6e+21, "valence_top_at": "zone-boundary point k = (0, 1, 1)", "distance_to_the_next_valence_band_eV": 0.0}, "ground_state": {"method": "r²SCAN+rVV10", "program": "dft", "energy_above_hull_meV_per_atom": 191, "magnetic_order": "none"}, "notes_on_the_results": {"notes": ["The conduction band comes within 0.02 eV of its bottom at a point near k = (0, 0.6, 0) too.", "The valence band comes within 0.02 eV of its top at a point near k = (0, 0.6, 0) too.", "Holes, whose edge lies at the zone-boundary point k = (0, 1, 1): 4.39 mₑ along a, 64 along b and 290 along c, with a harmonic mean of 12.2. Their band comes within 0.02 eV of that edge at a point near k = (0, 0.6, 0), where the gap counts as direct. Their density-of-states mass, with all bands and valleys, is 16.1 mₑ. Two bands meet at the edge."], "on_the_method": {"known_error": "We have no test on bands as narrow as its electrons' and holes', whose masses depend strongly on the functional, and whose real carriers often hop as small polarons."}}, "run_times": {"this_property": ["r²SCAN+rVV10 single point with band energies, 5 runs (58 atoms, 16 k-points): from 14 s (bands at 2 k-points) to 2.3 min (bands at 320 k-points) on 16 vCPUs (AMD EPYC), summing to 6.9 min.", "BoltzTraP2, band interpolation and Boltzmann transport (58 atoms, 8 bands, 124 irreducible k-points): 3 s on 4 vCPUs (Intel Xeon).", "Together these used 1.8 vCPU-hours."]}}